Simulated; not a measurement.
{"formula": "NaBaBS3", "space_group": "C2/m", "property": "effective masses", "method": {"name": "r²SCAN without spin–orbit coupling or phonons, as the bare bands' conductivity masses, averaged over each edge's carriers at 300 K", "program": "The DFT code and BoltzTraP2 26.3.1", "known_error": "In our tests against HSE06 with spin–orbit coupling, r²SCAN's mean masses were 8% off for the electrons of 12 semiconductors and 13% off for the holes of nine, which were mostly too light."}, "notes": ["A carrier's mass is the harmonic mean over directions.", "The distance to the next band is the least at one k-point, among the states within 0.1 eV of the edge.", "Coordinates of k are in the reciprocal axes of the conventional cell.", "The remaining notes are on the crystal's structure and ground state.", "The gap in r²SCAN is typically 20 to 30% too narrow, by our tests."], "structure": {"cell": {"a": 11.573, "b": 6.745, "c": 7.304, "beta": 103.67}, "sites": [["Na", "2a", 0, 0, 0], ["Na", "2c", 0, 0, 0.5], ["Ba", "4i", 0.3354, 0, 0.2721], ["B", "4i", 0.3324, 0, 0.748], ["S", "4i", 0.1958, 0, 0.8308], ["S", "8j", 0.1, 0.2692, 0.2994]], "relaxed_in": "r²SCAN", "starting_structure": "a calculated one from the Open Quantum Materials Database"}, "values": {"electron_mass_mₑ": 1.3, "electron_masses_by_direction_mₑ": {"at 4° from c": 0.9, "along b": 1.1, "at 4° from the normal to the bc plane": 2.9}, "electron_density_of_states_mass_mₑ": 1.5, "effective_density_of_conduction_states_at_300_K_per_cm3": 4.4e+19, "conduction_bottom_at": "zone-boundary point k = (1, 0, −0.5)", "distance_to_the_next_conduction_band_eV": 0.43, "hole_mass_mₑ": 1.2, "hole_masses_by_direction_mₑ": {"along b": 0.6, "along a": 1.2, "normal to the ab plane": 50}, "hole_density_of_states_mass_mₑ": 2.8, "effective_density_of_valence_states_at_300_K_per_cm3": 1.2e+20, "valence_top_at": "Γ", "distance_to_the_next_valence_band_eV": 0.06}, "ground_state": {"method": "r²SCAN", "program": "dft", "energy_above_hull_meV_per_atom": 0, "magnetic_order": "none"}, "run_times": {"this_property": ["r²SCAN single point with band energies, 3 runs (12 atoms, 36 k-points): from 5 s (bands at 1 k-point) to 12 s (bands at 55 k-points) on 4 vCPUs (AMD EPYC), summing to 25 s.", "r²SCAN single point with band energies, 4 runs (12 atoms, 36 k-points): from 9 s (bands at 253 k-points) to 16 s (bands at 320 k-points) on 16 vCPUs (AMD EPYC), summing to 52 s.", "BoltzTraP2, band interpolation and Boltzmann transport (12 atoms, 4 bands, 575 irreducible k-points): 25 s on 4 vCPUs (AMD EPYC).", "Together these used 17 vCPU-minutes."]}}